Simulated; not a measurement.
{"title": "SF₄ breaking the Si–N back bond of (*N)₂SiF₂, on β-Si₃N₄(0001) with 6.0 NH₂ and 6.0 NH per nm² (after 1 HF)", "sort": "cleavage of a back bond", "process": "chemical etching, by neutral molecules or atoms in a vacuum, with no ions, light or solvent", "equation": "(*N)₂SiF₂ + SF₄(g) → (*N)SiF₃ + *N(SF₃)", "notation": "A star marks an atom that is bound to the rest of the solid, a dot a dangling bond, and (g) one molecule or atom in the gas.", "surface": "β-Si₃N₄(0001) with 6.0 NH₂ and 6.0 NH per nm². On the reacting Si atom, F took the place of NH₂. The surface had already been through (*N)₂(*NH)SiF + HF(g) → (*N)₂SiF₂···*NH₂. Each earlier step gave the lowest such product that a search found, whatever its barrier. The reacting atom also has a dative bond to *NH₂, which the step's equation leaves out.", "molecules": ["SF₄, sulfur tetrafluoride"], "series": [{"series": "A molecule breaks one of a surface atom's bonds (the proton's relay: none; the surface: β-Si₃N₄(0001) with 6.0 NH₂ and 6.0 NH per nm²; the site: 1; the bond: to *N (a back bond); the atom's end groups: F₂; the atom's bonds to the solid: 2; the earlier steps: 1 × HF)", "what_changes": "the etchant", "here": "SF₄"}, {"series": "A molecule breaks one of a surface atom's bonds (the etchant: SF₄; the proton's relay: none; the atom's end groups: F₂; the atom's bonds to the solid: 2; the earlier steps: 1 × HF; the kind of bond: one to the solid)", "what_changes": "the surface and its site", "here": "β-Si₃N₄(0001) with 6.0 NH₂ and 6.0 NH per nm²; site 1; (*N)₂SiF₂; bond to *N (a back bond)"}, {"series": "A molecule breaks one of a surface atom's bonds (the etchant: SF₄; the proton's relay: none; the surface: β-Si₃N₄(0001) with 6.0 NH₂ and 6.0 NH per nm²; the site: 1; the atom's end groups at first: F; the kind of bond: one to the solid; the earlier steps' gas: HF)", "what_changes": "the number of earlier steps on that atom", "here": "1, (*N)₂SiF₂, bond to *N (a back bond)"}], "method": {"slab": "The slab was cut from the bulk crystal, with five atomic planes. Its lowest layers are held at the bulk's places, and their cut bonds are capped with H. Its top was annealed with the learned potential PET-MAD-S 1.6, and r²SCAN+rVV10 then chose among several forms. For this record DFT relaxed all but the 60 held atoms of the slab's 159 (Si₄₅N₆₈H₄₄F₂), in a periodic cell of 13.16 by 13.16 Å at 120° (1.50 nm²) that is 25 Å high. The cell's sides and the held atoms' places were set beforehand, with our DFT code, another plane-wave PAW code.", "dft": "Plane-wave PAW DFT in VASP 6.6.1, with a cutoff of 500 eV, the Γ point alone, Gaussian smearing of 0.01 eV and a dipole correction. Each gas is one molecule in a box, at the same cutoff. The PAW datasets are VASP's F_GW_new, H_GW, N_GW_new, S_h and Si, whose projectors are applied in real space on slabs. Structures were converged on r²SCAN+rVV10's own forces, to 0.03 eV/Å unless a doubt says otherwise, by our optimiser, in which a learned potential only chooses the next point. Each energy is then a single point from a fresh start, with its total moment held at a whole number. Where a closed shell on a slab had orbitals that polarise easily, or a narrow gap, a start with opposed moments was tried too, and a triplet if that won, if the gap was narrow or, in r²SCAN+rVV10, if one atom had filled and empty levels close together. A molecule with a small gap was tried at other total moments. Other methods began from r²SCAN+rVV10's moments, and on a slab kept an open shell's total. The lowest state is given, and that search can miss a lower one. The values in HSE06-D3(BJ), rev-vdW-DF2 and RPBE are such single points on r²SCAN+rVV10's structures, and not those methods' own minima or saddles. RPBE has no dispersion term, so can put a state that dispersion binds, as it does a large adsorbed molecule, far too high. Short launches in RPBE start each run, seed its spins, and print the charges of r²SCAN+rVV10's orbitals, which they then hold still. Their energies and forces, of which VASP can warn, aren't used. HSE06's exact exchange is on VASP's coarser grid (PRECFOCK = Fast), which by an estimate puts about 1% of such cases off by 0.02 to 0.05 eV, or over 10% of a small value.", "search": "Paths were searched with the potential PET-MAD (PET-MAD-S 1.6, learned from r²SCAN without spin), with D3(BJ) added. From 4 choices of reacting atoms it relaxed 297 poses with the bonds half made, tried to climb from 16 of them to saddles, and drove the bonds from 30 other starts, and found 35 paths, repeats included. 3 of the lowest paths were then tried in DFT. A path, or another reaction altogether, may exist. Beside those counts, a second search from 29 new starts, with another learned potential, offered DFT no further path.", "zero_point_terms": "They are harmonic, from the vibrations of 15 atoms at and around the reacting bonds, with all the others held. DFT's are from central differences of 0.03 Å, which soften the turning of an X–H, so that a free H₂'s or HF's reads up to about 200i cm⁻¹. "}, "known_errors": ["Where 17 saddles from the same search were set against experiments, mostly for small molecules on silicon and metals, r²SCAN+rVV10's energy from the gas was off by 0.38 eV on average (70% of their mean size), and too low in 16. Against seven measured activation energies of eliminations from silanes, halodisilanes and germanes in the gas, r²SCAN+rVV10 with zero-point terms was off by 0.18 eV on average (8%), and missed our mark on the changes between like reactions (0.28 eV off, or about 100% of their mean size). On those molecules ωB97M-V (7%) and CCSD(T) (5%) met our marks. The highest step of one atom's removal didn't predict the measured activation energies of eight whole etches of Si and SiO₂, and missed our mark. Three of those, all by halogens or their atoms, had a stage for which no path to a stable product was found, and the other five were off by 0.8 eV on average (about 80%). These checks, and any counts of repeated searches, are from calculations in our DFT code, another code. The quickest 26 of 28 steps that were searched afresh in both codes had the same sort of outcome, though in one a search found only a part of the path. Their r²SCAN+rVV10 barriers and other energies differed by a mean 0.018 eV (under 2%), and by at most 0.05 eV but for two reaction energies (0.13 and 0.28 eV), whose searches probably found different products. The other 2 weren't compared.", "In a random 44 steps with a whole barrier, a harder search from another seed moved that by a mean 0.04 eV (3%), and lowered no highest saddle by over 0.05 eV, but in two it found only a barrier 0.3 or 0.5 eV (5 or 48%) higher. Of eight with a partial or stray path, it lowered one by 1.05 eV (75% of those barriers' mean). Of 11 with no barrier, it gave a saddle in one. ", "Energies are electronic ones, extrapolated to no smearing, with no zero-point, thermal or entropy terms and no spin–orbit coupling. They hold for this slab and coverage, and the slab's size wasn't varied for this case.", "A surface that earlier steps prepared may not be in its lowest form. "], "doubts": ["The crystal's own narrow channels run straight through the slab, to its held back."], "reacting_bonds": {"mechanism_searched": "The reacting Si atom gains F, and the N atom from which it parts gains SF₃.", "where_the_product's_search_began": "directly", "bonds_to_form": ["Si85–F161", "N94–S160"], "bonds_to_break": ["F161–S160", "Si85–N94"]}, "outcome": "No path for this step was found, so the barrier is unknown. The search ended thus: “It reacted in another way first.” The product is the lowest that a separate search with the potential found, relaxed by DFT.", "values": [{"quantity": "barrier", "definition": "No path was found.", "eV": null}, {"quantity": "adsorption energy", "definition": "The energy of the adsorbed complex less that of the reactants apart. It's negative where the gas binds, before it reacts. Only places near the reacting sites were searched.", "eV": {"r²SCAN+rVV10": -0.76, "HSE06-D3(BJ)": -0.62, "rev-vdW-DF2": -0.7, "RPBE": -0.03}, "agreement": "The slab's 3 methods with dispersion agree on the sign, and span 0.14 eV, or 18% of r²SCAN+rVV10's value.", "zero_point_term_to_add_eV": {"r²SCAN+rVV10": 0.01}}, {"quantity": "reaction energy", "definition": "The energy of the surface after the step less that of the reactants apart. It's negative where the step releases energy.", "eV": {"r²SCAN+rVV10": 0.24, "HSE06-D3(BJ)": 0.51, "rev-vdW-DF2": 0.39, "RPBE": 1.97}, "agreement": "The slab's 3 methods with dispersion agree on the sign, and span 0.27 eV, or 112% of r²SCAN+rVV10's value. RPBE, without dispersion, has the same sign as r²SCAN+rVV10.", "zero_point_term_to_add_eV": {"r²SCAN+rVV10": 0.03}}], "states": {"about": "All of these are r²SCAN+rVV10's, unless a key names another method. An atom's number is its place in the cell, and a bonded neighbour is any atom within about 1.3 times the sum of the covalent radii, which at a saddle can be a mere contact. Energies count from the surface before the step, with any arriving gas far away. Stiff vibrations are the harmonic ones above 1300 cm⁻¹, of the atoms around the reacting bonds alone. A slab's gap and edges are those of the whole thin slab at its k-points, surface states and underside included, so they aren't the material's own. Where a molecule has no bound empty level, its LUMO is a state of its box. The dipole is the whole cell's, and is positive where its positive end is on top. Bader's charges are from VASP's smooth valence density, in basins that critic2 found, and in tests lay up to 0.23 e from those of our DFT code (about 6% of Si's, and 10% of H's). ", "in_order": [{"state": "the surface before the step", "is": "a minimum", "lengths_Å": {"Si85–N94": 1.73}, "stiff_vibrations_per_cm": [1308, 1619, 2895, 3109], "bonded_neighbours_Å": {"Si85": "F157 1.67, F158 1.70, N94 1.73, N79 1.83, N99 1.89", "N94": "Si91 1.73, Si85 1.73, Si88 1.73"}, "bader_charges_e": {"Si85": 3.18, "N94": -2.31}, "gap_eV": {"r²SCAN+rVV10": 3.86, "HSE06-D3(BJ)": 4.39}, "band_edges_from_the_vacuum_eV": {"r²SCAN+rVV10": {"highest_filled": -4.59, "lowest_empty": -0.72}, "HSE06-D3(BJ)": {"highest_filled": -5.19, "lowest_empty": -0.8}}, "dipole_e_Å": 0.46}, {"state": "the arriving gas", "is": "a molecule of SF₄", "lengths_Å": {"F161–S160": 1.56}, "bonded_neighbours_Å": {"S160": "F161 1.56, F162 1.56, F163 1.67, F164 1.67", "F161": "S160 1.56"}, "bader_charges_e": {"S160": 2.6, "F161": -0.65}, "homo_lumo_gap_eV": {"r²SCAN+rVV10": 5.7, "HSE06-D3(BJ)": 7.05}}, {"state": "the adsorbed complex", "is": "a minimum off the path, the lowest that was found with the gas whole, which may lie at another site", "energy_eV": -0.76, "lengths_Å": {"F161–S160": 1.57, "S160–N150": 2.65, "F164–H144": 1.95}, "stiff_vibrations_per_cm": [1325, 1618, 2761, 3117], "bonded_neighbours_Å": {"H144": "N140 1.01", "N150": "H153 1.01, H156 1.01, Si93 1.74", "S160": "F161 1.57, F162 1.57, F163 1.71, F164 1.72", "F161": "S160 1.57", "F164": "S160 1.72"}, "bader_charges_e": {"H144": 0.49, "N150": -1.62, "S160": 2.5, "F161": -0.65, "F164": -0.65, "sum over the atoms from the gas": -0.12}, "gap_eV": {"r²SCAN+rVV10": 3.08, "HSE06-D3(BJ)": 4.12}, "dipole_e_Å": 0.06}, {"state": "the surface after the step", "is": "a minimum", "energy_eV": 0.24, "lengths_Å": {"Si85–F161": 1.67, "N94–S160": 1.77, "F161–S160": 3.74, "Si85–N94": 3.61}, "stiff_vibrations_per_cm": [1558, 3319, 3408], "bonded_neighbours_Å": {"Si85": "F158 1.65, F157 1.67, F161 1.67, N79 1.84, N99 1.90, N103 1.99", "N94": "S160 1.77, Si91 1.77, Si88 1.79", "S160": "F163 1.59, F162 1.63, F164 1.78, N94 1.77", "F161": "Si85 1.67"}, "bader_charges_e": {"Si85": 3.24, "N94": -1.87, "S160": 2.19, "F161": -0.86, "sum over the atoms from the gas": -0.65}, "gap_eV": {"r²SCAN+rVV10": 3.09, "HSE06-D3(BJ)": 4.17}, "band_edges_from_the_vacuum_eV": {"r²SCAN+rVV10": {"highest_filled": -5.38, "lowest_empty": -2.29}, "HSE06-D3(BJ)": {"highest_filled": -6.01, "lowest_empty": -1.84}}, "dipole_e_Å": -0.19, "other_bonds_since_the_reactants": "Si85–N103 formed"}]}, "structures": {"about": "Positions in Å of the reacting groups and the atoms that hold them, with the vacuum along +z. The minima and saddles are r²SCAN+rVV10's. The slab is periodic in its plane, so two bonded atoms may be printed a cell apart.", "the surface before the step": "N79 1.91 1.39 11.63; Si85 1.63 2.14 13.27; Si88 3.92 4.04 13.01; Si91 1.18 5.12 13.01; N94 2.23 3.76 13.18; N99 -0.21 2.43 12.93; N103 2.11 -1.08 12.93; F157 2.84 1.20 13.95; F158 1.00 2.04 14.84", "the surface after the step": "N79 1.96 1.27 11.52; Si85 1.00 0.77 13.01; Si88 3.97 4.10 13.11; Si91 1.16 5.37 13.13; N94 2.27 4.09 13.66; N99 -0.06 2.34 12.91; N103 2.06 -0.92 12.92; F157 2.17 1.34 14.05; F158 -0.08 0.01 12.03; S160 1.83 3.50 15.26; F161 0.19 0.26 14.38; F162 2.22 4.91 15.99; F163 3.27 2.88 15.51; F164 1.50 2.94 16.92"}, "run_times": ["r²SCAN+rVV10 relaxation in VASP, with the learned potential PET-MAD choosing the steps (157 atoms): 914 s on 16 vCPUs (AMD EPYC).", "r²SCAN+rVV10 single point in VASP, after a rough start in RPBE, 14 runs (157 to 164 atoms): 294 to 4,466 s each on 32 vCPUs (AMD EPYC, Intel Xeon).", "search for the lowest product with the learned potential PET-MAD and D3(BJ), 3 runs (159 to 164 atoms): 590 to 945 s each on 16 vCPUs (AMD EPYC).", "r²SCAN+rVV10 relaxation in VASP, with the learned potential PET-MAD choosing the steps, 13 runs (157 to 164 atoms): 312 to 1,599 s each on 32 vCPUs (AMD EPYC, Intel Xeon).", "r²SCAN+rVV10 relaxation of a molecule in VASP, with the learned potential PET-MAD choosing the steps, 2 runs (2 to 5 atoms): 112 to 310 s each on 8 vCPUs (AMD EPYC).", "r²SCAN+rVV10 single point of a molecule in VASP, after a rough start in RPBE, 2 runs (2 to 5 atoms): 94 to 101 s each on 8 vCPUs (AMD EPYC).", "relaxations with the learned potential PET-MAD and D3(BJ) (159 atoms): 1,210 s on 8 vCPUs (AMD EPYC).", "search for the step's paths with the learned potential PET-MAD and D3(BJ), 2 runs (164 atoms): 7,788 to 8,138 s each on 16 vCPUs (AMD EPYC).", "starts for a second search with the learned potential PET-MAD and D3(BJ), 2 runs (164 atoms): 473 to 733 s each on 8 vCPUs (AMD EPYC, Intel Xeon).", "searches for saddles and their ends with a learned potential, and not DFT, 2 runs (164 atoms): 162 to 287 s each on one shared H100.", "r²SCAN+rVV10 search for saddles and their ends in VASP, with the learned potential PET-MAD choosing the steps, 2 runs (164 atoms): 18,515 to 27,650 s each on 32 vCPUs (AMD EPYC, Intel Xeon).", "rev-vdW-DF2 single point of a molecule in VASP, after a rough start in RPBE (5 atoms): 42 s on 8 vCPUs (AMD EPYC).", "RPBE single point of a molecule in VASP, after a rough start in RPBE (5 atoms): 24 s on 8 vCPUs (AMD EPYC).", "HSE06-D3(BJ) single point of a molecule in VASP, after a rough start in RPBE (5 atoms): 31 s on 8 vCPUs (AMD EPYC).", "rev-vdW-DF2 single point in VASP, after a rough start in RPBE, 4 runs (159 to 164 atoms): 265 to 401 s each on 16 vCPUs (AMD EPYC, Intel Xeon).", "RPBE single point in VASP, after a rough start in RPBE, 4 runs (159 to 164 atoms): 215 to 386 s each on 16 vCPUs (AMD EPYC, Intel Xeon).", "HSE06-D3(BJ) single point in VASP, after a rough start in RPBE, 4 runs (159 to 164 atoms): 458 to 931 s each on 32 vCPUs (AMD EPYC, Intel Xeon).", "r²SCAN+rVV10 force constants by finite differences in VASP, 4 runs (159 to 164 atoms): 9,051 to 11,088 s each on 32 vCPUs (AMD EPYC, Intel Xeon).", "r²SCAN+rVV10 force constants by finite differences in VASP (5 atoms): 965 s on 8 vCPUs (Intel Xeon)."]}